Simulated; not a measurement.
{"formula": "TiTaPd", "space_group": "P4/nmm", "property": "orbital make-up of the electronic states", "method": {"name": "r²SCAN, with Löwdin's projections of the states", "program": "our DFT code", "known_error": "In our tests on 61 crystals, our DFT code and VASP agreed within 0.05 eV on a centre and 1 point on a share nine times in ten, but another choice of orbitals often changes a share by 10 to 60% of itself, and typically moves a centre by 0.1 eV, or by 0.3 for an early metal's d and 0.7 for a metal's p."}, "notes": ["Our DFT code projects the states on free atoms' orbitals, made orthogonal by Löwdin's method, and our own script averages over energy, so counts and shares are approximate.", "A shell's centre is the mean energy of the middle 80% of its filled states, over all its element's atoms, and its marks are the means around their 10% and 90% points. Its count includes its share of the bonds, so a formally empty shell has one too.", "Energies are from the Fermi level, and states are counted down to −12 eV, or −17 for Ti 3d and Ta 5d. A shell may have gaps between its marks, so its centre is a mean and needn't be a level. Weight in a distant band can pull a mark far out, and the centre too.", "Densities of states are of both spins, and are converged to about 5%, except beside narrow peaks and in dips. Those at the Fermi level are averaged over about 0.1 eV, so beside a steep edge they take in its tail.", "The rest of the states lies in shells that aren't named, such as most elements' outer s, or in no orbital, as between the atoms. Most metals' empty p shells aren't projected on, so their neighbours' counts and shares take in part of that weight.", "These states are calculated without spin–orbit coupling, which would split Ta 5d."], "values": {"filled_shells": {"Ti 3d": {"electrons_per_atom": 2.9, "centre_eV": -1.4, "lower_mark_eV": -4.0, "upper_mark_eV": -0.4}, "Ta 5d": {"electrons_per_atom": 4.0, "centre_eV": -2.16, "lower_mark_eV": -4.8, "upper_mark_eV": -0.4}, "Pd 4d": {"electrons_per_atom": 9.2, "centre_eV": -3.8, "lower_mark_eV": -5.1, "upper_mark_eV": -2.0}}, "states_at_the_fermi_level_per_eV_per_atom": 0.73, "mean_states_per_eV_per_atom_in_ranges_from_the_fermi_level": {"−1.5 to 0 eV": 1.04, "−0.3 to 0 eV": 0.82, "0 to 0.3 eV": 0.51, "0 to 1.5 eV": 0.85}, "shares_at_the_fermi_level_percent": {"Ta 5d": 44, "Ti 3d": 32, "Pd 4d": 7, "the rest": 17}, "states_at_the_fermi_level_per_eV_per_atom_of_its_element": {"Ti 3d": 0.7, "Ta 5d": 0.95, "Pd 4d": 0.16}}, "structure": {"origin_choice": 2, "cell": {"a": 2.863, "c": 11.947}, "sites": [["Ti", "2c", 0.25, 0.25, 0.0803], ["Ta", "2c", 0.25, 0.25, 0.4072], ["Pd", "2c", 0.25, 0.25, 0.7638]], "relaxed_in": "r²SCAN", "starting_structure": "a calculated one from the Alexandria database"}, "ground_state": {"method": "r²SCAN", "program": "our DFT code", "energy_above_hull_meV_per_atom": 50, "magnetic_order": "none"}, "notes_on_the_results": {"notes": ["Within 1.5 eV of the Fermi level the density of states, per eV and atom and averaged over about 0.1 eV, is highest (1.52) at −0.70 eV. It stays above half of that from −1.78 to −0.53 eV, which reaches beyond those 1.5 eV. Within 1.5 eV of the Fermi level it is lowest (0.45) at +0.20 eV."]}, "run_times": {"this_property": ["Our DFT code, r²SCAN single point with density of states (6 atoms, 432 k-points, 3,174-point k-mesh for the density of states): 36 s on 4 vCPUs (AMD EPYC)."]}}